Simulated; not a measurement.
{"material": "amorphous Tb₀.₇B₀.₃O₁.₅ on GaN", "family": "amorphous insulators on GaN and silicon carbide", "design": {"channel": "GaN", "host": "Tb", "guest": "B", "share": 0.3, "nitrogen": 0}, "what": "one periodic stack of amorphous Tb₀.₇B₀.₃O₁.₅ and GaN(0001), with two interfaces", "formula": "Ga120Tb31B13H18N120O75", "method": "Quenched from the melt with the learned potential PET-MAD, and partly relaxed in r²SCAN (our DFT code) with the channel's inner planes held. The barriers use this stack's line-up, HSE06 edges for the channel, and dielectric-dependent PBE0 edges for the vibrating glass. The channel is two mirrored halves, whose backs are capped with hydrogen and face each other across a gap.", "check_against_measurements": {"summary": "Barriers for holes were compared with 18 photoemission values from three groups, mostly of simple oxides on GaN. A change of insulator within one group's values was 0.63 eV off, against 1.03 eV for predicting no change, but among the metal oxides alone it was hardly better than predicting no change. Barriers for electrons failed the same check (1.6 eV off, no better than no change), and oxynitrides, the interface's own dipole and the other properties are unchecked.", "properties": {"barrier for holes": {"bar": "missed, with an error in a change of 0.63 eV, where 0.5 was allowed and predicting no change gives 1.03", "least_change_taken_as_resolved": "0.65 eV"}}, "failed": {"barrier for electrons": "an error in a change of 1.63 eV, against a bar of 0.50 and 1.60 for predicting no change"}}, "known_limit": "Against 12 measured cases on GaN and SiC, ten of this method's conduction edges were within about 0.8 eV, as often high as low. MgO's was about 3 eV too low, and that of an oxide of Al and Ti 1.5 eV too high. So a change in the barrier for electrons between insulators was no better than predicting none. Where our DFT code holds a lanthanide's 4f shell in the core, it uses pslibrary's PAW files with an added f projector. That projector was set by agreement with VASP, so a repeat in VASP isn't wholly independent.", "caveats": ["The learned potential treated Tb as Y. DFT has Tb with its 4f shell in the core, so the edges leave out any 4f levels.", "By our own rule, a cell is partly crystallised if its cations' strongest Bragg peak is over half a perfect crystal's. Glassy ones have 0.15 to 0.4 of it, and some lie between.", "The hybrid's gaps of these glasses can miss those of real films by about 2 eV either way. Silica's is 9.9 eV against a measured 8.9 (Afanas'ev and Stesmans, 2000), and MgO's barriers on GaN are 2.3 eV for holes and 0.1 for electrons, against a measured 1.2 and 2.8 (Supardan and colleagues, 2019)."], "quench_ps": 13.8, "partly_crystallised": false, "strongest_bragg_peak_of_the_cations": 0.173, "barriers_ev": {"electrons": 1.685, "holes": 1.497}, "r2scan_gap_at_one_k_point_ev": 2.366, "largest_force_left_ev_angstrom": 0.053, "structure_from_learned_potential": {"lattice_angstrom": [[9.567, 5.524, 0.0], [-9.567, 5.524, 0.0], [0.0, 0.0, 47.304]], "sites_fractional": [["Ga", 0.9945, 0.4877, 0.5931], ["Ga", 0.1695, 0.8363, 0.592], ["Ga", 0.9979, 0.9969, 0.5929], ["Ga", 0.1683, 0.3322, 0.5932], ["Ga", 0.3234, 0.6612, 0.5944], ["Ga", 0.3358, 0.1629, 0.595], ["Ga", 0.502, 0.5006, 0.593], ["Ga", 0.667, 0.826, 0.5924], ["Ga", 0.5018, 0.9958, 0.5925], ["Ga", 0.6711, 0.3357, 0.5946], ["Ga", 0.8437, 0.6692, 0.5923], ["Ga", 0.8357, 0.158, 0.5927], ["N", 0.1585, 0.6617, 0.5797], ["N", 0.3384, 0.0012, 0.5793], ["N", 0.1689, 0.1636, 0.5807], ["N", 0.3341, 0.4999, 0.5798], ["N", 0.4974, 0.8264, 0.5798], ["N", 0.5016, 0.3305, 0.581], ["N", 0.6711, 0.6617, 0.579], ["N", 0.8318, 0.9931, 0.5785], ["N", 0.6711, 0.1674, 0.5811], ["N", 0.8335, 0.4966, 0.5794], ["N", 0.0043, 0.8373, 0.5784], ["N", 0.9999, 0.3261, 0.5791], ["Ga", 0.1656, 0.6659, 0.5385], ["Ga", 0.334, 0.0006, 0.5382], ["Ga", 0.1672, 0.1661, 0.5389], ["Ga", 0.3336, 0.5005, 0.5386], ["Ga", 0.4993, 0.8319, 0.5386], ["Ga", 0.5003, 0.3327, 0.539], ["Ga", 0.6673, 0.6659, 0.5382], ["Ga", 0.8332, 0.999, 0.5378], ["Ga", 0.6676, 0.1673, 0.5389], ["Ga", 0.8332, 0.4994, 0.5383], ["Ga", 0.0004, 0.834, 0.5378], ["Ga", 0.0002, 0.3326, 0.5381], ["N", 0.0, 0.5, 0.5247], ["N", 0.1667, 0.8333, 0.5247], ["N", 0.0, 0.0, 0.5247], ["N", 0.1667, 0.3333, 0.5247], ["N", 0.3333, 0.6667, 0.5247], ["N", 0.3333, 0.1667, 0.5247], ["N", 0.5, 0.5, 0.5247], ["N", 0.6667, 0.8333, 0.5247], ["N", 0.5, 0.0, 0.5247], ["N", 0.6667, 0.3333, 0.5247], ["N", 0.8333, 0.6667, 0.5247], ["N", 0.8333, 0.1667, 0.5247], ["Ga", 0.0, 0.5, 0.4833], ["Ga", 0.1667, 0.8333, 0.4833], ["Ga", 0.0, 0.0, 0.4833], ["Ga", 0.1667, 0.3333, 0.4833], ["Ga", 0.3333, 0.6667, 0.4833], ["Ga", 0.3333, 0.1667, 0.4833], ["Ga", 0.5, 0.5, 0.4833], ["Ga", 0.6667, 0.8333, 0.4833], ["Ga", 0.5, 0.0, 0.4833], ["Ga", 0.6667, 0.3333, 0.4833], ["Ga", 0.8333, 0.6667, 0.4833], ["Ga", 0.8333, 0.1667, 0.4833], ["N", 0.1667, 0.6667, 0.4698], ["N", 0.3333, 1.0, 0.4698], ["N", 0.1667, 0.1667, 0.4698], ["N", 0.3333, 0.5, 0.4698], ["N", 0.5, 0.8333, 0.4698], ["N", 0.5, 0.3333, 0.4698], ["N", 0.6667, 0.6667, 0.4698], ["N", 0.8333, 1.0, 0.4698], ["N", 0.6667, 0.1667, 0.4698], ["N", 0.8333, 0.5, 0.4698], ["N", 0.0, 0.8333, 0.4698], ["N", 1.0, 0.3333, 0.4698], ["Ga", 0.1667, 0.6667, 0.4284], ["Ga", 0.3333, 1.0, 0.4284], ["Ga", 0.1667, 0.1667, 0.4284], ["Ga", 0.3333, 0.5, 0.4284], ["Ga", 0.5, 0.8333, 0.4284], ["Ga", 0.5, 0.3333, 0.4284], ["Ga", 0.6667, 0.6667, 0.4284], ["Ga", 0.8333, 1.0, 0.4284], ["Ga", 0.6667, 0.1667, 0.4284], ["Ga", 0.8333, 0.5, 0.4284], ["Ga", 0.0, 0.8333, 0.4284], ["Ga", 1.0, 0.3333, 0.4284], ["N", 0.0, 0.5, 0.4149], ["N", 0.1667, 0.8333, 0.4149], ["N", 0.0, 0.0, 0.4149], ["N", 0.1667, 0.3333, 0.4149], ["N", 0.3333, 0.6667, 0.4149], ["N", 0.3333, 0.1667, 0.4149], ["N", 0.5, 0.5, 0.4149], ["N", 0.6667, 0.8333, 0.4149], ["N", 0.5, 0.0, 0.4149], ["N", 0.6667, 0.3333, 0.4149], ["N", 0.8333, 0.6667, 0.4149], ["N", 0.8333, 0.1667, 0.4149], ["Ga", 0.0, 0.5, 0.3735], ["Ga", 0.1667, 0.8333, 0.3735], ["Ga", 0.0, 0.0, 0.3735], ["Ga", 0.1667, 0.3333, 0.3735], ["Ga", 0.3333, 0.6667, 0.3735], ["Ga", 0.3333, 0.1667, 0.3735], ["Ga", 0.5, 0.5, 0.3735], ["Ga", 0.6667, 0.8333, 0.3735], ["Ga", 0.5, 0.0, 0.3735], ["Ga", 0.6667, 0.3333, 0.3735], ["Ga", 0.8333, 0.6667, 0.3735], ["Ga", 0.8333, 0.1667, 0.3735], ["N", 0.1667, 0.6667, 0.36], ["N", 0.3333, 1.0, 0.36], ["N", 0.1667, 0.1667, 0.36], ["N", 0.3333, 0.5, 0.36], ["N", 0.5, 0.8333, 0.36], ["N", 0.5, 0.3333, 0.36], ["N", 0.6667, 0.6667, 0.36], ["N", 0.8333, 1.0, 0.36], ["N", 0.6667, 0.1667, 0.36], ["N", 0.8333, 0.5, 0.36], ["N", 0.0, 0.8333, 0.36], ["N", 1.0, 0.3333, 0.36], ["H", 0.3333, 1.0, 0.3384], ["H", 0.1667, 0.1667, 0.3384], ["H", 0.3333, 0.5, 0.3384], ["H", 0.5, 0.8333, 0.3384], ["H", 0.6667, 0.6667, 0.3384], ["H", 0.6667, 0.1667, 0.3384], ["H", 0.8333, 0.5, 0.3384], ["H", 0.0, 0.8333, 0.3384], ["H", 1.0, 0.3333, 0.3384], ["Ga", 0.0042, 0.501, 0.008], ["Ga", 0.1659, 0.8304, 0.9997], ["Ga", 0.0172, 0.0113, 0.9983], ["Ga", 0.1709, 0.3387, 0.0012], ["Ga", 0.3394, 0.6697, 0.9984], ["Ga", 0.341, 0.1679, 0.0022], ["Ga", 0.5055, 0.503, 0.9984], ["Ga", 0.6724, 0.8409, 0.9972], ["Ga", 0.5018, 0.0005, 0.0003], ["Ga", 0.6708, 0.3307, 0.9988], ["Ga", 0.835, 0.6762, 0.0003], ["Ga", 0.8393, 0.1684, 0.999], ["N", 0.1722, 0.6674, 0.0144], ["N", 0.3325, 0.9967, 0.014], ["N", 0.1759, 0.1742, 0.0145], ["N", 0.3403, 0.5048, 0.0132], ["N", 0.5035, 0.8348, 0.0133], ["N", 0.5079, 0.3375, 0.0133], ["N", 0.667, 0.6706, 0.0133], ["N", 0.8451, 0.004, 0.0121], ["N", 0.6713, 0.1666, 0.0136], ["N", 0.8362, 0.5042, 0.0126], ["N", 0.0052, 0.8403, 0.0132], ["N", 0.0012, 0.3336, 0.0153], ["Ga", 0.1699, 0.6688, 0.0558], ["Ga", 0.3335, 0.9994, 0.055], ["Ga", 0.1672, 0.1669, 0.0552], ["Ga", 0.3351, 0.5013, 0.0543], ["Ga", 0.5011, 0.8334, 0.0542], ["Ga", 0.5012, 0.3348, 0.0546], ["Ga", 0.6657, 0.6676, 0.0543], ["Ga", 0.8348, 0.9997, 0.0537], ["Ga", 0.6674, 0.1664, 0.0545], ["Ga", 0.8315, 0.5003, 0.0552], ["Ga", 0.001, 0.8352, 0.0545], ["Ga", 0.9996, 0.331, 0.0562], ["N", 0.0, 0.5, 0.0684], ["N", 0.1667, 0.8333, 0.0684], ["N", 0.0, 0.0, 0.0684], ["N", 0.1667, 0.3333, 0.0684], ["N", 0.3333, 0.6667, 0.0684], ["N", 0.3333, 0.1667, 0.0684], ["N", 0.5, 0.5, 0.0684], ["N", 0.6667, 0.8333, 0.0684], ["N", 0.5, 0.0, 0.0684], ["N", 0.6667, 0.3333, 0.0684], ["N", 0.8333, 0.6667, 0.0684], ["N", 0.8333, 0.1667, 0.0684], ["Ga", 0.0, 0.5, 0.1098], ["Ga", 0.1667, 0.8333, 0.1098], ["Ga", 0.0, 0.0, 0.1098], ["Ga", 0.1667, 0.3333, 0.1098], ["Ga", 0.3333, 0.6667, 0.1098], ["Ga", 0.3333, 0.1667, 0.1098], ["Ga", 0.5, 0.5, 0.1098], ["Ga", 0.6667, 0.8333, 0.1098], ["Ga", 0.5, 0.0, 0.1098], ["Ga", 0.6667, 0.3333, 0.1098], ["Ga", 0.8333, 0.6667, 0.1098], ["Ga", 0.8333, 0.1667, 0.1098], ["N", 0.1667, 0.6667, 0.1233], ["N", 0.3333, 1.0, 0.1233], ["N", 0.1667, 0.1667, 0.1233], ["N", 0.3333, 0.5, 0.1233], ["N", 0.5, 0.8333, 0.1233], ["N", 0.5, 0.3333, 0.1233], ["N", 0.6667, 0.6667, 0.1233], ["N", 0.8333, 1.0, 0.1233], ["N", 0.6667, 0.1667, 0.1233], ["N", 0.8333, 0.5, 0.1233], ["N", 0.0, 0.8333, 0.1233], ["N", 1.0, 0.3333, 0.1233], ["Ga", 0.1667, 0.6667, 0.1647], ["Ga", 0.3333, 1.0, 0.1647], ["Ga", 0.1667, 0.1667, 0.1647], ["Ga", 0.3333, 0.5, 0.1647], ["Ga", 0.5, 0.8333, 0.1647], ["Ga", 0.5, 0.3333, 0.1647], ["Ga", 0.6667, 0.6667, 0.1647], ["Ga", 0.8333, 1.0, 0.1647], ["Ga", 0.6667, 0.1667, 0.1647], ["Ga", 0.8333, 0.5, 0.1647], ["Ga", 0.0, 0.8333, 0.1647], ["Ga", 1.0, 0.3333, 0.1647], ["N", 0.0, 0.5, 0.1782], ["N", 0.1667, 0.8333, 0.1782], ["N", 0.0, 0.0, 0.1782], ["N", 0.1667, 0.3333, 0.1782], ["N", 0.3333, 0.6667, 0.1782], ["N", 0.3333, 0.1667, 0.1782], ["N", 0.5, 0.5, 0.1782], ["N", 0.6667, 0.8333, 0.1782], ["N", 0.5, 0.0, 0.1782], ["N", 0.6667, 0.3333, 0.1782], ["N", 0.8333, 0.6667, 0.1782], ["N", 0.8333, 0.1667, 0.1782], ["Ga", 0.0, 0.5, 0.2196], ["Ga", 0.1667, 0.8333, 0.2196], ["Ga", 0.0, 0.0, 0.2196], ["Ga", 0.1667, 0.3333, 0.2196], ["Ga", 0.3333, 0.6667, 0.2196], ["Ga", 0.3333, 0.1667, 0.2196], ["Ga", 0.5, 0.5, 0.2196], ["Ga", 0.6667, 0.8333, 0.2196], ["Ga", 0.5, 0.0, 0.2196], ["Ga", 0.6667, 0.3333, 0.2196], ["Ga", 0.8333, 0.6667, 0.2196], ["Ga", 0.8333, 0.1667, 0.2196], ["N", 0.1667, 0.6667, 0.2331], ["N", 0.3333, 1.0, 0.2331], ["N", 0.1667, 0.1667, 0.2331], ["N", 0.3333, 0.5, 0.2331], ["N", 0.5, 0.8333, 0.2331], ["N", 0.5, 0.3333, 0.2331], ["N", 0.6667, 0.6667, 0.2331], ["N", 0.8333, 1.0, 0.2331], ["N", 0.6667, 0.1667, 0.2331], ["N", 0.8333, 0.5, 0.2331], ["N", 0.0, 0.8333, 0.2331], ["N", 1.0, 0.3333, 0.2331], ["H", 0.3333, 1.0, 0.2547], ["H", 0.1667, 0.1667, 0.2547], ["H", 0.3333, 0.5, 0.2547], ["H", 0.5, 0.8333, 0.2547], ["H", 0.6667, 0.6667, 0.2547], ["H", 0.6667, 0.1667, 0.2547], ["H", 0.8333, 0.5, 0.2547], ["H", 0.0, 0.8333, 0.2547], ["H", 1.0, 0.3333, 0.2547], ["O", 0.9885, 0.1569, 0.8068], ["Tb", 0.6749, 0.6391, 0.7708], ["Tb", 0.1131, 0.9651, 0.8674], ["Tb", 0.7889, 0.4368, 0.8788], ["Tb", 0.0627, 0.6572, 0.6523], ["O", 0.7751, 0.2871, 0.6747], ["O", 0.6045, 0.7357, 0.6833], ["O", 0.8213, 0.2458, 0.7999], ["Tb", 0.1784, 0.5832, 0.7667], ["O", 0.2601, 0.2432, 0.9265], ["O", 0.1688, 0.3343, 0.6319], ["Tb", 0.6963, 0.6417, 0.6545], ["O", 0.4849, 0.6267, 0.9076], ["O", 0.6472, 0.305, 0.8405], ["Tb", 0.1562, 0.9904, 0.661], ["B", 0.1623, 0.7507, 0.8848], ["Tb", 0.1233, 0.2663, 0.734], ["O", 0.2256, 0.5079, 0.7243], ["O", 0.9469, 0.7508, 0.7726], ["Tb", 0.5628, 0.8298, 0.8099], ["O", 0.9294, 0.3027, 0.7394], ["O", 0.7411, 0.5484, 0.9114], ["O", 0.8553, 0.1795, 0.9609], ["O", 0.0941, 0.0694, 0.9594], ["O", 0.0517, 0.918, 0.8222], ["B", 0.8461, 0.1605, 0.7434], ["O", 0.8653, 0.0244, 0.6743], ["O", 0.6271, 0.2522, 0.9014], ["O", 0.991, 0.0362, 0.8935], ["O", 0.4592, 0.6068, 0.7873], ["O", 0.5007, 0.9577, 0.9044], ["Tb", 0.6303, 0.2029, 0.7745], ["O", 0.0749, 0.5077, 0.6877], ["Tb", 0.9956, 0.7024, 0.8166], ["O", 0.9933, 0.4303, 0.8681], ["O", 0.1573, 0.2659, 0.688], ["O", 0.3233, 0.0677, 0.8668], ["O", 0.2317, 0.4161, 0.7751], ["Tb", 0.3284, 0.841, 0.9359], ["O", 0.8064, 0.6101, 0.735], ["Tb", 0.3142, 0.4943, 0.9346], ["O", 0.5064, 0.5009, 0.9585], ["Tb", 0.5394, 0.1374, 0.6621], ["B", 0.4072, 0.9356, 0.766], ["B", 0.9253, 0.659, 0.7505], ["O", 0.194, 0.1338, 0.7503], ["O", 0.5073, 0.5042, 0.6321], ["O", 0.6771, 0.8577, 0.9594], ["O", 0.7049, 0.0923, 0.7443], ["Tb", 0.5254, 0.0997, 0.8656], ["O", 0.8313, 0.6909, 0.9622], ["O", 0.6699, 0.4168, 0.7948], ["Tb", 0.2028, 0.5811, 0.8482], ["Tb", 0.5378, 0.3447, 0.9328], ["O", 0.4128, 0.0445, 0.7504], ["O", 0.8554, 0.1256, 0.6313], ["O", 0.7493, 0.8549, 0.893], ["B", 0.2022, 0.5667, 0.7005], ["O", 0.3582, 0.0955, 0.6906], ["O", 0.4897, 0.9674, 0.7892], ["O", 0.2537, 0.7049, 0.8911], ["O", 0.4884, 0.9995, 0.9619], ["Tb", 0.8344, 0.4321, 0.7163], ["Tb", 0.0038, 0.3041, 0.6608], ["B", 0.0258, 0.4306, 0.8963], ["Tb", 0.325, 0.8914, 0.7103], ["O", 0.5999, 0.9648, 0.8459], ["O", 0.3199, 0.6883, 0.6923], ["O", 0.0076, 0.5996, 0.7464], ["O", 0.1715, 0.8603, 0.6304], ["O", 0.5117, 0.9914, 0.6312], ["O", 0.1537, 0.3532, 0.9639], ["Tb", 0.9872, 0.9784, 0.7832], ["Tb", 0.7078, 0.9322, 0.7106], ["O", 0.127, 0.6112, 0.8084], ["O", 0.1239, 0.3983, 0.905], ["O", 0.7586, 0.8348, 0.7947], ["O", 0.9784, 0.9947, 0.6335], ["O", 0.42, 0.6818, 0.8424], ["Tb", 0.4638, 0.5907, 0.7147], ["Tb", 0.3381, 0.3396, 0.6572], ["O", 0.4409, 0.4435, 0.7533], ["O", 0.6324, 0.3083, 0.736], ["O", 0.1115, 0.7377, 0.8578], ["O", 0.9508, 0.4661, 0.9147], ["B", 0.8856, 0.032, 0.6457], ["O", 0.2914, 0.6666, 0.6323], ["Tb", 0.4104, 0.2401, 0.7286], ["O", 0.341, 0.1635, 0.6352], ["B", 0.8502, 0.9928, 0.8956], ["O", 0.1175, 0.8098, 0.9048], ["O", 0.5334, 0.9623, 0.6894], ["O", 0.6684, 0.8089, 0.6307], ["B", 0.2321, 0.1582, 0.9496], ["O", 0.8188, 0.0925, 0.9051], ["B", 0.701, 0.4198, 0.8228], ["Tb", 0.5311, 0.8045, 0.8802], ["O", 0.1395, 0.7835, 0.9622], ["O", 0.6756, 0.3441, 0.6358], ["O", 0.6287, 0.7527, 0.7391], ["B", 0.7741, 0.3928, 0.6579], ["O", 0.669, 0.3146, 0.9602], ["O", 0.8171, 0.5167, 0.6726], ["O", 0.3284, 0.8023, 0.7549], ["O", 0.3476, 0.1675, 0.9627], ["B", 0.9048, 0.2018, 0.8042], ["Tb", 0.678, 0.7063, 0.932], ["Tb", 0.0199, 0.1946, 0.9316], ["O", 0.9087, 0.077, 0.7423], ["B", 0.3744, 0.4837, 0.7736], ["O", 0.4741, 0.419, 0.6946], ["Tb", 0.4869, 0.8018, 0.6531], ["Tb", 0.6706, 0.1193, 0.9344], ["O", 0.7994, 0.5463, 0.8358], ["Tb", 0.9564, 0.6476, 0.9355], ["O", 0.9672, 0.449, 0.6318], ["O", 0.8785, 0.6819, 0.6303], ["O", 0.3291, 0.6705, 0.9594], ["O", 0.13, 0.8177, 0.6871]]}, "structure_after_r2scan": {"lattice_angstrom": [[9.567, 5.524, 0.0], [-9.567, 5.524, 0.0], [0.0, 0.0, 47.304]], "sites_fractional": [["Ga", 0.9922, 0.4893, 0.5929], ["Ga", 0.1667, 0.8376, 0.5922], ["Ga", 0.9937, 0.9974, 0.5926], ["Ga", 0.1646, 0.3325, 0.593], ["Ga", 0.3199, 0.6611, 0.5941], ["Ga", 0.3325, 0.1638, 0.5947], ["Ga", 0.4984, 0.5009, 0.5928], ["Ga", 0.6633, 0.8272, 0.5924], ["Ga", 0.4991, 0.9979, 0.5922], ["Ga", 0.6679, 0.3367, 0.5942], ["Ga", 0.8395, 0.6701, 0.5925], ["Ga", 0.8322, 0.1593, 0.5923], ["N", 0.1558, 0.6633, 0.5796], ["N", 0.335, 0.0019, 0.5792], ["N", 0.1655, 0.164, 0.5806], ["N", 0.3308, 0.4999, 0.5797], ["N", 0.4942, 0.8277, 0.5798], ["N", 0.4986, 0.3313, 0.5808], ["N", 0.6677, 0.6628, 0.5792], ["N", 0.8284, 0.9941, 0.5783], ["N", 0.6685, 0.1688, 0.5808], ["N", 0.8308, 0.4982, 0.5794], ["N", 0.0012, 0.8378, 0.5785], ["N", 0.9969, 0.3271, 0.579], ["Ga", 0.1652, 0.6662, 0.5385], ["Ga", 0.3335, 0.0006, 0.5382], ["Ga", 0.1668, 0.1662, 0.5389], ["Ga", 0.3331, 0.5005, 0.5385], ["Ga", 0.4989, 0.832, 0.5386], ["Ga", 0.4998, 0.3329, 0.5389], ["Ga", 0.6671, 0.6661, 0.5382], ["Ga", 0.8328, 0.9991, 0.5377], ["Ga", 0.6673, 0.1676, 0.5387], ["Ga", 0.833, 0.4998, 0.5384], ["Ga", 0.0001, 0.8341, 0.5379], ["Ga", 0.9999, 0.3328, 0.5381], ["N", 0.0, 0.5, 0.5247], ["N", 0.1667, 0.8333, 0.5247], ["N", 0.0, 0.0, 0.5247], ["N", 0.1667, 0.3333, 0.5247], ["N", 0.3333, 0.6667, 0.5247], ["N", 0.3333, 0.1667, 0.5247], ["N", 0.5, 0.5, 0.5247], ["N", 0.6667, 0.8333, 0.5247], ["N", 0.5, 0.0, 0.5247], ["N", 0.6667, 0.3333, 0.5247], ["N", 0.8333, 0.6667, 0.5247], ["N", 0.8333, 0.1667, 0.5247], ["Ga", 0.0, 0.5, 0.4833], ["Ga", 0.1667, 0.8333, 0.4833], ["Ga", 0.0, 0.0, 0.4833], ["Ga", 0.1667, 0.3333, 0.4833], ["Ga", 0.3333, 0.6667, 0.4833], ["Ga", 0.3333, 0.1667, 0.4833], ["Ga", 0.5, 0.5, 0.4833], ["Ga", 0.6667, 0.8333, 0.4833], ["Ga", 0.5, 0.0, 0.4833], ["Ga", 0.6667, 0.3333, 0.4833], ["Ga", 0.8333, 0.6667, 0.4833], ["Ga", 0.8333, 0.1667, 0.4833], ["N", 0.1667, 0.6667, 0.4698], ["N", 0.3333, 1.0, 0.4698], ["N", 0.1667, 0.1667, 0.4698], ["N", 0.3333, 0.5, 0.4698], ["N", 0.5, 0.8333, 0.4698], ["N", 0.5, 0.3333, 0.4698], ["N", 0.6667, 0.6667, 0.4698], ["N", 0.8333, 1.0, 0.4698], ["N", 0.6667, 0.1667, 0.4698], ["N", 0.8333, 0.5, 0.4698], ["N", 0.0, 0.8333, 0.4698], ["N", 1.0, 0.3333, 0.4698], ["Ga", 0.1667, 0.6667, 0.4284], ["Ga", 0.3333, 1.0, 0.4284], ["Ga", 0.1667, 0.1667, 0.4284], ["Ga", 0.3333, 0.5, 0.4284], ["Ga", 0.5, 0.8333, 0.4284], ["Ga", 0.5, 0.3333, 0.4284], ["Ga", 0.6667, 0.6667, 0.4284], ["Ga", 0.8333, 1.0, 0.4284], ["Ga", 0.6667, 0.1667, 0.4284], ["Ga", 0.8333, 0.5, 0.4284], ["Ga", 0.0, 0.8333, 0.4284], ["Ga", 1.0, 0.3333, 0.4284], ["N", 0.0, 0.5, 0.4149], ["N", 0.1667, 0.8333, 0.4149], ["N", 0.0, 0.0, 0.4149], ["N", 0.1667, 0.3333, 0.4149], ["N", 0.3333, 0.6667, 0.4149], ["N", 0.3333, 0.1667, 0.4149], ["N", 0.5, 0.5, 0.4149], ["N", 0.6667, 0.8333, 0.4149], ["N", 0.5, 0.0, 0.4149], ["N", 0.6667, 0.3333, 0.4149], ["N", 0.8333, 0.6667, 0.4149], ["N", 0.8333, 0.1667, 0.4149], ["Ga", 0.0, 0.5, 0.3735], ["Ga", 0.1667, 0.8333, 0.3735], ["Ga", 0.0, 0.0, 0.3735], ["Ga", 0.1667, 0.3333, 0.3735], ["Ga", 0.3333, 0.6667, 0.3735], ["Ga", 0.3333, 0.1667, 0.3735], ["Ga", 0.5, 0.5, 0.3735], ["Ga", 0.6667, 0.8333, 0.3735], ["Ga", 0.5, 0.0, 0.3735], ["Ga", 0.6667, 0.3333, 0.3735], ["Ga", 0.8333, 0.6667, 0.3735], ["Ga", 0.8333, 0.1667, 0.3735], ["N", 0.1667, 0.6667, 0.36], ["N", 0.3333, 1.0, 0.36], ["N", 0.1667, 0.1667, 0.36], ["N", 0.3333, 0.5, 0.36], ["N", 0.5, 0.8333, 0.36], ["N", 0.5, 0.3333, 0.36], ["N", 0.6667, 0.6667, 0.36], ["N", 0.8333, 1.0, 0.36], ["N", 0.6667, 0.1667, 0.36], ["N", 0.8333, 0.5, 0.36], ["N", 0.0, 0.8333, 0.36], ["N", 1.0, 0.3333, 0.36], ["H", 0.3333, 1.0, 0.3384], ["H", 0.1667, 0.1667, 0.3384], ["H", 0.3333, 0.5, 0.3384], ["H", 0.5, 0.8333, 0.3384], ["H", 0.6667, 0.6667, 0.3384], ["H", 0.6667, 0.1667, 0.3384], ["H", 0.8333, 0.5, 0.3384], ["H", 0.0, 0.8333, 0.3384], ["H", 1.0, 0.3333, 0.3384], ["Ga", 0.003, 0.5005, 0.0077], ["Ga", 0.1633, 0.8293, 1.0], ["Ga", 0.0146, 0.0103, 0.9985], ["Ga", 0.1677, 0.3376, 0.0014], ["Ga", 0.3371, 0.669, 0.9985], ["Ga", 0.3382, 0.1671, 0.0023], ["Ga", 0.5027, 0.5026, 0.9984], ["Ga", 0.6699, 0.8402, 0.9972], ["Ga", 0.4989, 0.9991, 0.0001], ["Ga", 0.6678, 0.3297, 0.9985], ["Ga", 0.8324, 0.676, 0.0003], ["Ga", 0.8363, 0.1675, 0.9991], ["N", 0.1708, 0.667, 0.0145], ["N", 0.3305, 0.9963, 0.014], ["N", 0.1738, 0.1733, 0.0145], ["N", 0.3378, 0.504, 0.0132], ["N", 0.5016, 0.8344, 0.0132], ["N", 0.5056, 0.3371, 0.0131], ["N", 0.6645, 0.67, 0.0133], ["N", 0.8429, 0.0033, 0.0121], ["N", 0.6683, 0.1656, 0.0134], ["N", 0.8344, 0.5035, 0.0122], ["N", 0.0029, 0.8394, 0.0133], ["N", 0.9984, 0.3326, 0.0153], ["Ga", 0.1697, 0.6687, 0.0557], ["Ga", 0.3333, 0.9992, 0.055], ["Ga", 0.167, 0.1669, 0.0552], ["Ga", 0.3349, 0.5013, 0.0543], ["Ga", 0.5008, 0.8334, 0.0542], ["Ga", 0.501, 0.3348, 0.0545], ["Ga", 0.6652, 0.6675, 0.0542], ["Ga", 0.8345, 0.9997, 0.0537], ["Ga", 0.6669, 0.1662, 0.0544], ["Ga", 0.8312, 0.5002, 0.055], ["Ga", 0.0006, 0.8351, 0.0546], ["Ga", 0.9993, 0.331, 0.0561], ["N", 0.0, 0.5, 0.0684], ["N", 0.1667, 0.8333, 0.0684], ["N", 0.0, 0.0, 0.0684], ["N", 0.1667, 0.3333, 0.0684], ["N", 0.3333, 0.6667, 0.0684], ["N", 0.3333, 0.1667, 0.0684], ["N", 0.5, 0.5, 0.0684], ["N", 0.6667, 0.8333, 0.0684], ["N", 0.5, 0.0, 0.0684], ["N", 0.6667, 0.3333, 0.0684], ["N", 0.8333, 0.6667, 0.0684], ["N", 0.8333, 0.1667, 0.0684], ["Ga", 0.0, 0.5, 0.1098], ["Ga", 0.1667, 0.8333, 0.1098], ["Ga", 0.0, 0.0, 0.1098], ["Ga", 0.1667, 0.3333, 0.1098], ["Ga", 0.3333, 0.6667, 0.1098], ["Ga", 0.3333, 0.1667, 0.1098], ["Ga", 0.5, 0.5, 0.1098], ["Ga", 0.6667, 0.8333, 0.1098], ["Ga", 0.5, 0.0, 0.1098], ["Ga", 0.6667, 0.3333, 0.1098], ["Ga", 0.8333, 0.6667, 0.1098], ["Ga", 0.8333, 0.1667, 0.1098], ["N", 0.1667, 0.6667, 0.1233], ["N", 0.3333, 1.0, 0.1233], ["N", 0.1667, 0.1667, 0.1233], ["N", 0.3333, 0.5, 0.1233], ["N", 0.5, 0.8333, 0.1233], ["N", 0.5, 0.3333, 0.1233], ["N", 0.6667, 0.6667, 0.1233], ["N", 0.8333, 1.0, 0.1233], ["N", 0.6667, 0.1667, 0.1233], ["N", 0.8333, 0.5, 0.1233], ["N", 0.0, 0.8333, 0.1233], ["N", 1.0, 0.3333, 0.1233], ["Ga", 0.1667, 0.6667, 0.1647], ["Ga", 0.3333, 1.0, 0.1647], ["Ga", 0.1667, 0.1667, 0.1647], ["Ga", 0.3333, 0.5, 0.1647], ["Ga", 0.5, 0.8333, 0.1647], ["Ga", 0.5, 0.3333, 0.1647], ["Ga", 0.6667, 0.6667, 0.1647], ["Ga", 0.8333, 1.0, 0.1647], ["Ga", 0.6667, 0.1667, 0.1647], ["Ga", 0.8333, 0.5, 0.1647], ["Ga", 0.0, 0.8333, 0.1647], ["Ga", 1.0, 0.3333, 0.1647], ["N", 0.0, 0.5, 0.1782], ["N", 0.1667, 0.8333, 0.1782], ["N", 0.0, 0.0, 0.1782], ["N", 0.1667, 0.3333, 0.1782], ["N", 0.3333, 0.6667, 0.1782], ["N", 0.3333, 0.1667, 0.1782], ["N", 0.5, 0.5, 0.1782], ["N", 0.6667, 0.8333, 0.1782], ["N", 0.5, 0.0, 0.1782], ["N", 0.6667, 0.3333, 0.1782], ["N", 0.8333, 0.6667, 0.1782], ["N", 0.8333, 0.1667, 0.1782], ["Ga", 0.0, 0.5, 0.2196], ["Ga", 0.1667, 0.8333, 0.2196], ["Ga", 0.0, 0.0, 0.2196], ["Ga", 0.1667, 0.3333, 0.2196], ["Ga", 0.3333, 0.6667, 0.2196], ["Ga", 0.3333, 0.1667, 0.2196], ["Ga", 0.5, 0.5, 0.2196], ["Ga", 0.6667, 0.8333, 0.2196], ["Ga", 0.5, 0.0, 0.2196], ["Ga", 0.6667, 0.3333, 0.2196], ["Ga", 0.8333, 0.6667, 0.2196], ["Ga", 0.8333, 0.1667, 0.2196], ["N", 0.1667, 0.6667, 0.2331], ["N", 0.3333, 1.0, 0.2331], ["N", 0.1667, 0.1667, 0.2331], ["N", 0.3333, 0.5, 0.2331], ["N", 0.5, 0.8333, 0.2331], ["N", 0.5, 0.3333, 0.2331], ["N", 0.6667, 0.6667, 0.2331], ["N", 0.8333, 1.0, 0.2331], ["N", 0.6667, 0.1667, 0.2331], ["N", 0.8333, 0.5, 0.2331], ["N", 0.0, 0.8333, 0.2331], ["N", 1.0, 0.3333, 0.2331], ["H", 0.3333, 1.0, 0.2547], ["H", 0.1667, 0.1667, 0.2547], ["H", 0.3333, 0.5, 0.2547], ["H", 0.5, 0.8333, 0.2547], ["H", 0.6667, 0.6667, 0.2547], ["H", 0.6667, 0.1667, 0.2547], ["H", 0.8333, 0.5, 0.2547], ["H", 0.0, 0.8333, 0.2547], ["H", 1.0, 0.3333, 0.2547], ["O", 0.9676, 0.1496, 0.8087], ["Tb", 0.6628, 0.6373, 0.7696], ["Tb", 0.0988, 0.9582, 0.8675], ["Tb", 0.7784, 0.433, 0.8788], ["Tb", 0.0464, 0.6587, 0.6526], ["O", 0.7628, 0.2881, 0.6745], ["O", 0.5887, 0.7392, 0.6833], ["O", 0.8129, 0.2517, 0.7998], ["Tb", 0.1771, 0.5922, 0.7675], ["O", 0.2545, 0.2417, 0.9267], ["O", 0.1597, 0.3321, 0.6317], ["Tb", 0.685, 0.6447, 0.6553], ["O", 0.4755, 0.6191, 0.9062], ["O", 0.6314, 0.3021, 0.8388], ["Tb", 0.1428, 0.9938, 0.6608], ["B", 0.1504, 0.7457, 0.8845], ["Tb", 0.1012, 0.2638, 0.7338], ["O", 0.2083, 0.5089, 0.7244], ["O", 0.9355, 0.754, 0.7721], ["Tb", 0.5452, 0.8326, 0.8078], ["O", 0.9055, 0.2982, 0.7388], ["O", 0.7325, 0.5441, 0.9118], ["O", 0.8463, 0.1757, 0.9609], ["O", 0.0886, 0.0664, 0.9594], ["O", 0.0369, 0.9145, 0.8224], ["B", 0.8237, 0.1575, 0.7442], ["O", 0.8561, 0.0248, 0.674], ["O", 0.6146, 0.2487, 0.9008], ["O", 0.9795, 0.0292, 0.8945], ["O", 0.415, 0.6188, 0.7813], ["O", 0.4916, 0.9543, 0.9034], ["Tb", 0.6167, 0.2104, 0.7758], ["O", 0.057, 0.508, 0.6881], ["Tb", 0.9745, 0.6975, 0.8164], ["O", 0.9801, 0.4214, 0.8682], ["O", 0.1475, 0.2691, 0.6881], ["O", 0.3103, 0.0598, 0.8665], ["O", 0.2055, 0.4036, 0.7745], ["Tb", 0.3204, 0.8366, 0.9356], ["O", 0.7986, 0.6149, 0.7344], ["Tb", 0.305, 0.4902, 0.9343], ["O", 0.4989, 0.5004, 0.9585], ["Tb", 0.5253, 0.1412, 0.6618], ["B", 0.3903, 0.9474, 0.7669], ["B", 0.9175, 0.6633, 0.75], ["O", 0.1716, 0.1298, 0.7505], ["O", 0.4996, 0.5053, 0.632], ["O", 0.6694, 0.8552, 0.9594], ["O", 0.6828, 0.0881, 0.7462], ["Tb", 0.5148, 0.0965, 0.8646], ["O", 0.8231, 0.69, 0.9623], ["O", 0.6622, 0.4305, 0.7951], ["Tb", 0.1871, 0.5754, 0.8474], ["Tb", 0.5267, 0.3416, 0.9324], ["O", 0.3978, 0.0558, 0.751], ["O", 0.8449, 0.1264, 0.6312], ["O", 0.7379, 0.8514, 0.8924], ["B", 0.1844, 0.569, 0.701], ["O", 0.3428, 0.1013, 0.6905], ["O", 0.469, 0.9788, 0.7907], ["O", 0.2435, 0.7007, 0.8899], ["O", 0.4809, 0.9949, 0.9618], ["Tb", 0.8237, 0.4344, 0.7164], ["Tb", 0.9934, 0.3059, 0.6605], ["B", 0.0135, 0.422, 0.8964], ["Tb", 0.3095, 0.8971, 0.7107], ["O", 0.5889, 0.9621, 0.8447], ["O", 0.3007, 0.6918, 0.6926], ["O", 0.0003, 0.6045, 0.7463], ["O", 0.1646, 0.8622, 0.6306], ["O", 0.5034, 0.9966, 0.6308], ["O", 0.1457, 0.3489, 0.9643], ["Tb", 0.9747, 0.9789, 0.7831], ["Tb", 0.6942, 0.9358, 0.7102], ["O", 0.1075, 0.607, 0.8085], ["O", 0.1125, 0.3906, 0.9049], ["O", 0.7393, 0.827, 0.7946], ["O", 0.9681, 0.9957, 0.6329], ["O", 0.4067, 0.6791, 0.8402], ["Tb", 0.4471, 0.5945, 0.7149], ["Tb", 0.3299, 0.3401, 0.6572], ["O", 0.4256, 0.4448, 0.7544], ["O", 0.6194, 0.3138, 0.7366], ["O", 0.0941, 0.7308, 0.8579], ["O", 0.9401, 0.4584, 0.9149], ["B", 0.8752, 0.0325, 0.6453], ["O", 0.2855, 0.6639, 0.6319], ["Tb", 0.3951, 0.2443, 0.729], ["O", 0.3355, 0.1649, 0.6349], ["B", 0.839, 0.9887, 0.8956], ["O", 0.1079, 0.8045, 0.905], ["O", 0.5176, 0.9661, 0.6896], ["O", 0.6605, 0.8121, 0.6307], ["B", 0.2261, 0.1563, 0.9497], ["O", 0.8087, 0.0898, 0.9044], ["B", 0.6866, 0.4237, 0.8233], ["Tb", 0.5196, 0.799, 0.8787], ["O", 0.1325, 0.7792, 0.9626], ["O", 0.6666, 0.346, 0.6352], ["O", 0.6209, 0.7554, 0.7383], ["B", 0.7603, 0.3929, 0.658], ["O", 0.6606, 0.3119, 0.9599], ["O", 0.8032, 0.5169, 0.6723], ["O", 0.3142, 0.8146, 0.7556], ["O", 0.3421, 0.1668, 0.9629], ["B", 0.8895, 0.2008, 0.8054], ["Tb", 0.6686, 0.7032, 0.9314], ["Tb", 0.0103, 0.1887, 0.9317], ["O", 0.8878, 0.0752, 0.7431], ["B", 0.3473, 0.4825, 0.7719], ["O", 0.4646, 0.4264, 0.6951], ["Tb", 0.4763, 0.8065, 0.6527], ["Tb", 0.6619, 0.1184, 0.934], ["O", 0.7813, 0.5457, 0.8378], ["Tb", 0.9479, 0.6429, 0.936], ["O", 0.9624, 0.4521, 0.6314], ["O", 0.8698, 0.6861, 0.6306], ["O", 0.3235, 0.6674, 0.9594], ["O", 0.1132, 0.8219, 0.6874]]}, "definitions": "The barrier for holes is the channel's valence edge less the insulator's, and that for electrons is the insulator's conduction edge less the channel's. By our own rule, the glass's valence edge passes over one filled level for every 20 anions, which in oxides usually puts it 0.2 to 0.7 eV under the highest, and with nitrogen can put it further. Its conduction edge passes over up to as many empty levels that are spread over fewer than ten atoms.", "run_times": ["r²SCAN and HSE06 on the channel's crystal in our DFT code (4 atoms): 11 s on 16 vCPUs (Intel Xeon).", "melt, quench and vibrations of the glass with PET-MAD, 6 runs (100 atoms): 920 to 1,463 s each on 4 vCPUs (AMD EPYC, Intel Xeon).", "r²SCAN relaxation of the glass in our DFT code, 6 runs (100 atoms): 214 to 857 s each on 16 vCPUs (Intel Xeon).", "levels of the glass in our DFT code, once with HSE06 and twice with dielectric-dependent PBE0, 6 runs (100 atoms): 254 to 576 s each on 16 vCPUs (Intel Xeon).", "melt and quench of the insulator on the channel with PET-MAD, 10 runs (287 atoms): 824 to 1,952 s each on 16 vCPUs (AMD EPYC, Intel Xeon).", "r²SCAN relaxation of the stack in our DFT code, 10 runs (377 atoms): 427 to 1,241 s each on 16 vCPUs (Intel Xeon)."]}